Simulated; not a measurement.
{"reaction": "TiCl4(OH2) → TiCl4 + H2O", "what": "Loss of OH2 from aquatetrachlorotitanium as a neutral molecule, in the gas", "ligands": {"OH2": "aqua"}, "about": "Each species is calculated as one uncharged molecule in vacuum, in its lowest form found, whatever its form in a real solid, liquid or vapour. Molecules are chosen to fill series, and some have never been made.", "series": ["Loss of OH2 from MCl4(OH2) as a neutral molecule, in the gas", "Loss of L from TiCl4L as a neutral molecule, in the gas", "Loss of OH2 from Ti(OH2)Z4 as a neutral molecule, in the gas"], "method": {"program": "The DFT code, in Gaussian basis sets, with all electrons and scalar relativity (X2C).", "structures": "Shapes, conformers and spins were searched with the learned potential OrbMol-v2. The lowest few of each spin were then relaxed in PBE0-D3(BJ), which also gave the harmonic vibrations. That used x2c-TZVPPall on C and H, and the energies' basis on other atoms.", "energies": "Single points on those structures, each with a search for lower electronic states, in x2c-TZVPPall (quadruple zeta from K on) with added diffuse functions, and with no counterpoise correction. Open shells are unrestricted, and so is a singlet where that lowers it. Each species has the spin that is lowest in ωB97M-V, which is the main method. ωB97M(2) is a double hybrid.", "CCSD(T)": "On restricted Hartree–Fock orbitals, in x2c-TZVPPall, plus MP2's change on going to x2c-QZVPPall with added diffuse functions. Hf to Hg instead have cc-pwCVTZ-PP and cc-pwCVQZ-PP, with core potentials. The valence is correlated, with any shells just under it, and the rest is frozen. It isn't extrapolated to a complete basis.", "thermal_terms": "An ideal gas at 1 bar, of rigid rotors with PBE0-D3(BJ)'s unscaled harmonic vibrations. The entropy of modes under about 100 cm⁻¹ is damped by Grimme's formula. Only one conformer counts, so entropies and free energies of floppy molecules are rough. All the methods share these terms, and the spin–orbit shift.", "charges_and_bond_orders": "Intrinsic charges and spin populations come from the DFT code's own form of intrinsic atomic orbitals, and bond orders are Wiberg–Mayer indices in similar orbitals.", "spin_orbit_coupling": "Only degenerate radicals' first-order lowering is counted, from their PBE0 orbitals, or for a free atom from the DFT code's built-in PBE atom."}, "check_against_measurements": "This reaction counts as unchecked, as the check had too few cases like it. On 25 measured binding enthalpies of neutral ligands (mostly CO on transition metals, and amines and ethers on group 13), ωB97M-V is off by a mean of 13 kJ/mol (12%), and misses the marks that were set beforehand.", "check_of_the_search": "Of 139 random reactions that were searched again, with 2.5 times the effort and other random starts, 0 of 263 species and 2 of 32 saddles came out over 4 kJ/mol lower. The largest fall in a barrier was 41 kJ/mol (13%). The reaction enthalpies moved by a mean of 0.1 kJ/mol (0.04%). That leaves out 1 whose repeat hadn't ended.", "products_less_reactants": {"enthalpy_at_298_K_kJ_per_mol": {"ωB97M-V": 31.6, "PBE0-D3(BJ)": 29.6, "r²SCAN-D4": 32.4, "ωB97M(2)": 30.0, "CCSD(T)": 29.4}, "agreement": "The 5 values agree on its sign. They span 3 kJ/mol, or 10% of ωB97M-V's.", "its_parts_kJ_per_mol": {"ωB97M-V electronic energy": 38.3, "spin–orbit shift": 0.0, "PBE0-D3(BJ) zero-point energy": -9.1, "heating to 298 K": 2.4}, "PBE0-D3(BJ)_entropy_at_298_K_J_per_mol_K": 122, "ωB97M-V_Gibbs_energy_at_1_bar_kJ_per_mol": {"298 K": -5, "500 K": -30, "700 K": -53}, "D3(BJ)_dispersion's_part_of_PBE0's_value_kJ_per_mol": 8.3}, "the_broken_bond_in_PBE0-D3(BJ)": {"ligand": "OH2", "distances_Å": {"Ti–O": 2.288}, "bond_order": 0.23, "relaxed_force_constant_N_per_m": 43, "ligand's_intrinsic_charge_e": 0.09, "ligand's_Bader_charge_e": 0.04, "electronic_energy_to_part_the_unrelaxed_fragments_kJ_per_mol": 73, "their_relaxation_afterwards_kJ_per_mol": {"the rest": -35, "the ligand": -1}}, "ceilings_on_the_rate": {"method": "A rough ceiling, as no path was searched: the equilibrium constant, times the rate at which the two products would rejoin if every collision of hard spheres 5 Å across did so, and at most kT/h. A barrier to rejoining, a change of spin or the need to line up makes the real rate lower, perhaps by powers of ten. It's the forward rate alone, in the high-pressure limit, so a small molecule at a reactor's pressure can be far slower, and a surface far faster. The rates aren't checked against measurements, and an error of 10 kJ/mol changes one 8-fold at 300 °C. The methods share their entropies, whose error can be tenfold too, and isn't in the spread.", "200 °C": {"log10_of_the_rate_per_s": {"ωB97M-V": 12.9, "PBE0-D3(BJ)": 13.0, "r²SCAN-D4": 12.8, "ωB97M(2)": 13.0, "CCSD(T)": 13.0}, "spread_across_methods_in_powers_of_ten": 0.2, "at the cap that kT/h sets": ["PBE0-D3(BJ)", "ωB97M(2)", "CCSD(T)"], "in_ωB97M-V": {"set_by": "the products' parting", "ΔH_kJ_per_mol": 30, "log10_of_the_prefactor_of_exp(−ΔH/RT)_per_s": 16.1}}, "300 °C": "In every method it's at the cap that kT/h sets, 10^13.1 per s, so the energies don't limit it.", "400 °C": "In every method it's at the cap that kT/h sets, 10^13.1 per s, so the energies don't limit it."}, "species": [{"species": "TiCl4(OH2)", "name": "aquatetrachlorotitanium", "formula": "H2Cl4OTi", "spin": "singlet", "starts_relaxed": {"by the learned potential": 40, "by DFT, until clearly higher": 5}, "in_PBE0-D3(BJ)": {"bonds_to_the_centre": [{"ligand": "Cl", "count": 2, "distances_Å": {"Ti–Cl": 2.218}, "bond_order": 0.95, "relaxed_force_constant_N_per_m": 188, "ligand's_intrinsic_charge_e": -0.36}, {"ligand": "Cl", "count": 2, "distances_Å": {"Ti–Cl": 2.179}, "bond_order": 1.1, "relaxed_force_constant_N_per_m": 242, "ligand's_intrinsic_charge_e": -0.29}, {"ligand": "OH2", "count": 1, "distances_Å": {"Ti–O": 2.288}, "bond_order": 0.23, "relaxed_force_constant_N_per_m": 43, "ligand's_intrinsic_charge_e": 0.09}], "angles_degrees": {"Cl–Ti–Cl": [97, 100, 116, 122], "Cl–Ti–O": [80, 85, 175]}, "centre's_charge_e": {"intrinsic": 1.22, "Bader": 2.12}, "dipole_moment_D": 3.7, "highest_filled_level_eV": -8.98, "orbital_gap_eV": 5.43, "zero_point_energy_kJ_per_mol": 81.0, "entropy_at_298_K_J_per_mol_K": 418, "strongest_harmonic_infrared_bands_[cm⁻¹,km/mol]": [[429, 285], [446, 134], [510, 254], [1612, 108], [3905, 94]], "atoms_Å": "Ti 0.000 0.000 0.000; Cl 1.271 -1.815 -0.096; Cl -1.913 0.168 -1.110; Cl 1.200 1.251 -1.322; Cl 0.132 1.153 1.841; O -1.289 -1.444 1.221; H -0.889 -2.319 1.233; H -2.161 -1.528 0.825"}}, {"species": "TiCl4", "name": "titanium tetrachloride", "formula": "Cl4Ti", "spin": "singlet", "starts_relaxed": {"by the learned potential": 16, "by DFT, until clearly higher": 3}, "in_PBE0-D3(BJ)": {"bonds_to_the_centre": [{"ligand": "Cl", "count": 4, "distances_Å": {"Ti–Cl": 2.163}, "bond_order": 1.08, "relaxed_force_constant_N_per_m": 269, "ligand's_intrinsic_charge_e": -0.29}], "angles_degrees": {"Cl–Ti–Cl": [109]}, "centre's_charge_e": {"intrinsic": 1.18, "Bader": 2.06}, "dipole_moment_D": 0.0, "highest_filled_level_eV": -9.63, "orbital_gap_eV": 5.93, "zero_point_energy_kJ_per_mol": 15.2, "entropy_at_298_K_J_per_mol_K": 351, "strongest_harmonic_infrared_bands_[cm⁻¹,km/mol]": [[509, 438]], "atoms_Å": "Ti 0.000 0.000 0.000; Cl 1.561 -1.172 -0.932; Cl 0.659 2.050 0.199; Cl -0.437 -0.809 1.957; Cl -1.782 -0.070 -1.223"}}, {"species": "H2O", "name": "water", "formula": "H2O", "smiles": "O", "spin": "singlet"}], "run_times": ["search over shapes, conformers and spins, with the learned potential OrbMol-v2, 3 runs (3 to 8 atoms): 13 to 38 s each on 4 vCPUs (AMD EPYC).", "PBE0-D3(BJ) relaxations and vibrations, in the DFT code, 3 runs (3 to 8 atoms): 7 to 568 s each on 4 vCPUs (AMD EPYC).", "single points in four functionals, with PBE0's charges and bond orders, in the DFT code, 3 runs (3 to 8 atoms): 13 to 118 s each on 4 vCPUs (AMD EPYC).", "CCSD(T) in a triple-zeta basis, and MP2 in a quadruple-zeta one, in the DFT code (8 atoms): 56 s on 16 vCPUs (AMD EPYC).", "CCSD(T) in a triple-zeta basis, and MP2 in a quadruple-zeta one, in the DFT code (5 atoms): 25 s on 8 vCPUs (AMD EPYC).", "CCSD(T) in a triple-zeta basis, and MP2 in a quadruple-zeta one, in the DFT code (3 atoms): 3 s on 4 vCPUs (AMD EPYC).", "PBE0-D3(BJ) single points of the two unrelaxed fragments, in the DFT code (5 atoms): 11 s on 4 vCPUs (AMD EPYC)."]}